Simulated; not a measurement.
{"material": "amorphous SiO₂/largely crystalline HfO₂ with an oxide layer of 75% Al and 25% Zr", "family": "dipole layers between amorphous silica and largely crystalline hafnia", "design": {"dopant": "Al", "codopant": "Zr", "share": 25}, "added_cations_1e14_per_cm2": {"Al": 5.44, "Zr": 1.81}, "method": "Learned potentials made this structure. NEP89 quenched the two films, and PET-MAD relaxed them, and then, with every mass set to 25 u, melted the middle of the stack at 5000 K, held it at 3200 K for 4.5 ps, cooled it to 1400 K in 9 ps and then to 100 K, and relaxed it. r²SCAN at 500 eV (PAW, Γ point, dipole correction) then relaxed it for up to 12 steps, towards 0.12 eV/Å. Atoms tagged 0 stayed where the potentials put them, and those tagged 2 moved as one body. The undoped stacks' and crystalline oxides' values were calculated beforehand in the DFT code, with the same PAW files. A threshold shift is the vacuum step of a blank, which is the same stack with a layer of HfO₂, less this stack's.", "check_against_measurements": "This method missed its check: for six elements, differences between mean shifts were 0.32 V off, where 0.25 was allowed and predicting no change gives 0.44. That supports a large change's direction, and not its size. The other quantities are unchecked. Measured with Al alone, in other stacks: +40 mV for each 10¹⁴/cm² (Suarez-Segovia et al., IEEE Electron Device Letters), and +0.12 V for 0.56 nm of its oxide (Zheng et al., IEEE Transactions on Electron Devices, 2022). No measured shift was compared for Zr.", "limits": "There is no silicon channel, gate metal or fixed charge, and the layer was put at the interface by hand. The potentials have no explicit long-range electrostatics. PET-MAD's energies favour large dipoles more than r²SCAN's do, so it probably exaggerates differences between layers. The slab's free faces can set its gap. The melt's height is fixed by an assumed volume for each oxide, which the added thickness mostly repeats.", "note": "This is one small glass. Its step scatters from glass to glass by 0.6 to 1.2 V, depending on the layer, so only the mean of many is a prediction. A state's shares are as the DFT code divides it among the atoms, and another division would give other shares.", "zero_of_the_shifts": "The blank only adds HfO₂ to HfO₂, which should shift nothing, yet its vacuum step lies 0.26 ± 0.05 V from that of the stack with no layer, for an unknown cause. So the zero of these shifts is unsure by about that much, and those from the blank were mostly more negative than the measured ones.", "threshold_shift_of_all_cells_V": {"mean": 0.137, "standard_error": 0.077, "cells": 126, "mean_from_the_stack_with_no_layer": 0.397}, "r2SCAN": {"vacuum_step_hafnia_less_silica_eV": -1.085, "slab_gap_eV": 4.227, "highest_filled_state_shares": {"O": 0.95, "Si": 0.0, "Hf": 0.02, "Al": 0.03, "Zr": 0.0}, "lowest_empty_state_shares": {"O": 0.33, "Si": 0.03, "Hf": 0.01, "Al": 0.0, "Zr": 0.62}, "threshold_shift_V": -0.435, "largest_force_left_eV_per_angstrom": 0.036, "dopants": {"Al": {"effective_coordination_number": 3.98, "oxygen_bond_angstrom": 1.773, "share_of_its_oxygens_on_Si": 0.44, "share_of_its_oxygens_on_Hf": 0.39}, "Zr": {"effective_coordination_number": 4.51, "oxygen_bond_angstrom": 2.042, "share_of_its_oxygens_on_Si": 0.5, "share_of_its_oxygens_on_Hf": 0.4}}, "Si_O_Si_bridges": 42, "oxygens_on_one_Si": 12, "O_O_bonds": 0}, "structure_from_the_learned_potentials": {"cell_angstrom": [10.5, 10.5, 29.0], "elements": "O Si O Si O O O Si O O Si Si O O Si Si O Si O Si O O O O O O Si O O Si Si O Si O O O O O O O O O Si O Si Si Si Si O O O O O O O O Si Si O O O O Si Si O O Si O O O O Si O O Hf O Hf O O O O O O O Hf Hf O Hf O O O O O O O O O O O Hf O Hf O O O Hf Hf O Hf O Hf O O O O Hf O O O O O Hf Hf Hf O Hf O Hf O O O O O Hf Hf O Hf Hf Hf O Hf O Hf O O Al O O O Al Al O O Al O O O O O Al Al Zr Zr O O", "tags": "100110101110011100010110001110011100100000011001011110001000101100111110121121111111111222122111222222212111222122212121222111112221211222211122111111111111111111111", "positions_angstrom": [[4.768, 1.122, 11.751], [8.084, 5.656, 6.807], [2.458, 1.23, 8.003], [1.713, 1.349, 13.986], [4.273, 6.422, 10.177], [4.621, 7.228, 5.712], [2.292, 3.143, 10.111], [8.967, 0.831, 7.391], [2.296, 7.448, 13.422], [6.175, 8.175, 10.753], [2.658, 3.502, 11.661], [7.81, 8.662, 7.008], [7.625, 8.585, 8.641], [8.604, 6.445, 11.013], [1.596, 6.43, 12.396], [6.725, 9.311, 9.777], [8.011, 5.58, 8.435], [2.859, 3.557, 5.974], [8.404, 7.239, 6.48], [7.533, 7.088, 14.991], [5.014, 1.647, 7.449], [0.056, 6.368, 12.83], [9.025, 1.86, 11.716], [6.356, 9.006, 6.376], [0.539, 3.223, 8.171], [4.599, 8.04, 8.175], [5.434, 2.542, 11.283], [9.025, 4.074, 10.226], [4.927, 6.906, 12.691], [5.016, 5.669, 6.126], [3.93, 6.607, 8.601], [7.448, 10.458, 10.672], [1.226, 7.382, 9.425], [2.1, 4.877, 12.276], [9.648, 1.973, 6.442], [4.716, 5.544, 7.704], [1.554, 0.566, 10.451], [10.43, 6.488, 9.159], [6.643, 5.344, 6.042], [5.637, 10.237, 8.965], [2.336, 6.854, 8.359], [2.965, 3.714, 7.585], [6.07, 1.26, 8.596], [6.817, 3.14, 11.858], [4.768, 7.554, 11.245], [10.417, 3.417, 6.653], [4.815, 8.59, 6.646], [9.034, 6.012, 12.523], [9.85, 0.458, 8.686], [9.86, 9.969, 11.225], [8.225, 6.913, 13.564], [2.102, 2.209, 12.598], [1.693, 7.088, 10.931], [3.967, 4.629, 5.379], [7.546, 1.38, 7.949], [0.984, 8.976, 9.251], [8.555, 0.285, 11.828], [3.644, 0.997, 6.861], [3.87, 9.921, 6.431], [9.304, 4.615, 6.422], [4.272, 3.602, 11.695], [1.226, 3.705, 5.67], [9.069, 5.647, 9.664], [8.417, 3.354, 11.59], [8.76, 9.914, 6.603], [3.258, 1.998, 5.614], [0.251, 10.282, 9.872], [6.429, 5.911, 15.15], [5.78, 2.373, 9.716], [8.825, 4.417, 12.757], [0.235, 1.191, 14.563], [2.073, 2.758, 8.538], [8.57, 7.321, 16.175], [3.274, 9.179, 21.799], [1.48, 3.908, 18.301], [8.521, 7.826, 19.732], [1.522, 8.065, 22.085], [1.492, 7.858, 19.843], [1.589, 0.095, 19.542], [2.156, 10.286, 13.468], [6.445, 8.35, 14.767], [10.398, 7.998, 17.812], [5.043, 2.503, 19.953], [3.021, 2.553, 17.862], [3.361, 1.368, 19.496], [3.258, 6.4, 19.508], [4.996, 7.763, 20.019], [10.273, 0.152, 23.188], [8.521, 4.249, 23.614], [5.02, 4.249, 23.621], [8.339, 10.123, 16.008], [8.524, 1.444, 23.563], [1.524, 9.503, 23.611], [8.51, 5.282, 19.866], [7.958, 10.433, 13.279], [1.547, 5.285, 19.79], [10.272, 9.179, 21.798], [8.521, 9.501, 23.614], [5.022, 6.692, 23.564], [3.274, 5.399, 23.19], [10.269, 1.402, 21.603], [3.274, 0.148, 23.19], [1.519, 6.693, 23.557], [10.283, 2.665, 17.996], [1.518, 1.445, 23.56], [10.332, 1.212, 19.382], [10.267, 6.532, 19.46], [1.092, 6.374, 15.797], [6.772, 0.15, 23.19], [3.275, 3.929, 21.799], [8.521, 2.814, 22.088], [6.553, 10.332, 17.979], [6.768, 3.93, 21.8], [3.274, 1.402, 21.608], [5.023, 9.5, 23.617], [4.267, 1.573, 16.278], [6.767, 6.653, 21.608], [3.586, 0.033, 17.724], [6.77, 9.181, 21.798], [1.535, 2.612, 19.952], [10.272, 6.652, 21.604], [8.521, 8.065, 22.087], [6.771, 5.398, 23.192], [4.99, 9.148, 18.496], [5.009, 5.438, 19.039], [1.638, 9.232, 18.074], [8.583, 2.521, 20.003], [8.227, 9.125, 17.929], [1.525, 4.251, 23.613], [3.274, 6.652, 21.606], [5.026, 1.443, 23.566], [8.676, 0.038, 19.293], [8.524, 6.69, 23.558], [8.552, 3.858, 18.399], [6.822, 6.418, 19.447], [10.273, 3.927, 21.798], [5.022, 8.062, 22.089], [1.524, 2.814, 22.086], [10.273, 5.399, 23.187], [2.313, 8.695, 16.053], [6.75, 1.323, 19.448], [7.099, 2.532, 17.958], [5.021, 2.812, 22.09], [6.771, 1.404, 21.606], [0.006, 8.886, 14.943], [5.165, 6.992, 14.36], [4.134, 6.527, 15.653], [3.754, 8.84, 11.262], [7.132, 5.223, 17.72], [10.043, 10.488, 15.654], [7.014, 10.148, 14.761], [2.904, 5.354, 17.583], [0.201, 0.028, 17.33], [10.318, 7.452, 16.072], [10.248, 5.142, 17.979], [4.946, 0.004, 19.909], [3.315, 7.827, 18.037], [2.76, 1.793, 15.092], [5.016, 3.391, 16.15], [2.626, 6.852, 16.458], [1.699, 8.746, 14.411], [5.224, 5.098, 16.917], [3.078, 0.101, 11.6], [5.59, 0.521, 15.265], [6.579, 7.86, 17.973]]}, "structure_after_r2SCAN": {"cell_angstrom": [10.5, 10.5, 29.0], "elements": "O Si O Si O O O Si O O Si Si O O Si Si O Si O Si O O O O O O Si O O Si Si O Si O O O O O O O O O Si O Si Si Si Si O O O O O O O O Si Si O O O O Si Si O O Si O O O O Si O O Hf O Hf O O O O O O O Hf Hf O Hf O O O O O O O O O O O Hf O Hf O O O Hf Hf O Hf O Hf O O O O Hf O O O O O Hf Hf Hf O Hf O Hf O O O O O Hf Hf O Hf Hf Hf O Hf O Hf O O Al O O O Al Al O O Al O O O O O Al Al Zr Zr O O", "tags": "100110101110011100010110001110011100100000011001011110001000101100111110121121111111111222122111222222212111222122212121222111112221211222211122111111111111111111111", "positions_angstrom": [[4.836, 1.167, 11.733], [8.084, 5.656, 6.807], [2.458, 1.23, 8.003], [1.906, 1.467, 13.91], [4.298, 6.442, 10.176], [4.621, 7.228, 5.712], [2.345, 3.199, 10.08], [8.967, 0.831, 7.391], [2.394, 7.555, 13.344], [6.223, 8.196, 10.741], [2.757, 3.587, 11.611], [7.81, 8.662, 7.008], [7.625, 8.585, 8.641], [8.668, 6.448, 10.986], [1.677, 6.491, 12.389], [6.756, 9.34, 9.775], [8.011, 5.58, 8.435], [2.859, 3.557, 5.974], [8.404, 7.239, 6.48], [7.835, 7.155, 14.932], [5.014, 1.647, 7.449], [0.154, 6.344, 12.86], [9.116, 1.883, 11.662], [6.356, 9.006, 6.376], [0.539, 3.223, 8.171], [4.599, 8.04, 8.175], [5.509, 2.579, 11.262], [9.072, 4.076, 10.193], [5.028, 6.982, 12.683], [5.016, 5.669, 6.126], [3.93, 6.607, 8.601], [7.494, 10.495, 10.644], [1.224, 7.388, 9.416], [2.231, 4.957, 12.25], [9.648, 1.973, 6.442], [4.716, 5.544, 7.704], [1.569, 0.615, 10.402], [10.43, 6.488, 9.159], [6.643, 5.344, 6.042], [5.637, 10.237, 8.965], [2.336, 6.854, 8.359], [2.965, 3.714, 7.585], [6.07, 1.26, 8.596], [6.899, 3.146, 11.841], [4.813, 7.586, 11.226], [10.417, 3.417, 6.653], [4.815, 8.59, 6.646], [9.136, 6.031, 12.482], [9.85, 0.458, 8.686], [9.906, 9.967, 11.204], [8.307, 7.019, 13.411], [2.197, 2.295, 12.507], [1.701, 7.116, 10.912], [3.967, 4.629, 5.379], [7.546, 1.38, 7.949], [0.984, 8.976, 9.251], [8.626, 0.319, 11.782], [3.644, 0.997, 6.861], [3.87, 9.921, 6.431], [9.304, 4.615, 6.422], [4.368, 3.667, 11.632], [1.226, 3.705, 5.67], [9.089, 5.643, 9.642], [8.494, 3.37, 11.57], [8.76, 9.914, 6.603], [3.258, 1.998, 5.614], [0.277, 10.296, 9.853], [6.712, 5.985, 15.084], [5.818, 2.399, 9.692], [8.912, 4.438, 12.729], [0.442, 1.338, 14.519], [2.073, 2.758, 8.538], [8.968, 7.218, 16.006], [3.672, 9.675, 21.7], [1.86, 4.327, 18.204], [8.94, 8.315, 19.709], [1.92, 8.561, 21.986], [1.869, 8.344, 19.74], [1.942, 0.558, 19.378], [2.33, 10.403, 13.398], [6.738, 8.434, 14.77], [10.729, 8.28, 17.735], [5.406, 2.978, 19.826], [3.334, 2.9, 17.722], [3.737, 1.797, 19.396], [3.675, 6.818, 19.443], [5.4, 8.233, 19.907], [10.67, 0.648, 23.089], [8.919, 4.745, 23.515], [5.418, 4.745, 23.522], [8.589, 10.251, 15.94], [8.922, 1.939, 23.464], [1.922, 9.999, 23.512], [8.907, 5.764, 19.738], [8.071, 10.498, 13.242], [1.927, 5.746, 19.69], [10.669, 9.675, 21.699], [8.919, 9.997, 23.514], [5.42, 7.188, 23.465], [3.671, 5.895, 23.091], [10.667, 1.898, 21.504], [3.672, 0.644, 23.091], [1.917, 7.189, 23.458], [10.682, 3.053, 17.885], [1.916, 1.941, 23.461], [10.708, 1.683, 19.336], [10.65, 6.93, 19.393], [1.529, 6.635, 15.795], [7.17, 0.646, 23.091], [3.672, 4.425, 21.7], [8.918, 3.31, 21.989], [6.999, 10.782, 17.981], [7.166, 4.426, 21.701], [3.672, 1.898, 21.509], [5.42, 9.996, 23.518], [4.515, 1.823, 16.141], [7.165, 7.149, 21.509], [3.921, 0.388, 17.631], [7.168, 9.677, 21.699], [1.93, 3.082, 19.862], [10.67, 7.147, 21.504], [8.919, 8.56, 21.988], [7.168, 5.894, 23.093], [5.414, 9.583, 18.379], [5.399, 5.85, 19.043], [1.976, 9.596, 18.003], [8.972, 3.045, 19.904], [8.709, 9.635, 18.012], [1.923, 4.747, 23.514], [3.671, 7.148, 21.507], [5.423, 1.939, 23.467], [9.042, 0.545, 19.381], [8.921, 7.186, 23.458], [8.941, 4.305, 18.276], [7.196, 6.872, 19.339], [10.671, 4.423, 21.699], [5.42, 8.558, 21.99], [1.922, 3.309, 21.987], [10.671, 5.895, 23.088], [2.639, 9.008, 15.964], [7.125, 1.811, 19.359], [7.528, 2.95, 17.829], [5.419, 3.308, 21.991], [7.168, 1.9, 21.507], [0.273, 9.024, 14.939], [5.492, 7.104, 14.298], [4.503, 6.792, 15.646], [3.796, 8.872, 11.207], [7.44, 5.608, 17.671], [10.27, 10.623, 15.582], [7.228, 10.224, 14.762], [3.353, 5.697, 17.561], [0.312, 0.243, 17.311], [10.644, 7.571, 16.071], [10.644, 5.544, 17.882], [5.305, 0.461, 19.782], [3.696, 8.213, 17.953], [3.001, 1.954, 14.951], [5.328, 3.612, 16.056], [3.031, 7.208, 16.436], [1.935, 8.874, 14.36], [5.544, 5.31, 16.889], [3.152, 0.152, 11.494], [5.82, 0.622, 15.272], [7.052, 8.318, 17.896]]}, "run_times": ["melt and quench of 2 cells with the learned potential PET-MAD, 64 runs (165 atoms): 2,112 to 6,407 s each on 4 vCPUs (AMD EPYC, Intel Xeon).", "r²SCAN relaxation, 128 runs (165 atoms): 99 to 1,020 s each on 16 vCPUs (AMD EPYC, Intel Xeon).", "HSE06 single point, 3 runs (165 atoms): 383 to 416 s each on 16 vCPUs (AMD EPYC)."]}